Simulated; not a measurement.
{"formula": "Zn2GeO4", "space_group": "R-3", "property": "relaxed structure and ground state", "method": {"name": "rev-vdW-DF2", "program": "VASP 6.6.1", "in_general": "The crystal is relaxed with density functional theory in VASP, a plane-wave PAW code, using rev-vdW-DF2, a nonlocal van der Waals functional, with spin. DFT starts from a learned potential's guess (PET-MAD or PET-OMat) where that lies near the starting structure, and from the starting structure too where the guess goes far. A few collinear magnetic orders are tried wherever a moment survives, and the relaxation keeps the starting symmetry unless such an order lowers it. All this is at 0 K, for perfectly ordered crystals, without zero-point energy, spin–orbit coupling or a Hubbard U. VASP gives the energies, forces and stresses, and our own optimiser moves the atoms and the cell, with the stress corrected for the finite cutoff."}, "structure": {"cell": {"a": 14.341, "c": 9.587}, "sites": [["Zn", "18f", 0.0221, 0.212, 0.0843], ["Zn", "18f", 0.0254, 0.2156, 0.4172], ["Ge", "18f", 0.0203, 0.2147, 0.7498], ["O", "18f", 0.0025, 0.3282, 0.748], ["O", "18f", 0.0851, 0.2094, 0.9042], ["O", "18f", 0.0885, 0.2108, 0.5973], ["O", "18f", 0.1018, 0.2144, 0.2499]], "relaxed_in": "rev-vdW-DF2", "starting_structure": "a measured one from the Crystallography Open Database", "before_relaxation": {"space_group": "R-3", "cell": {"a": 14.27, "c": 9.581}, "sites": [["Zn", "18f", 0.021, 0.215, 0.083], ["Zn", "18f", 0.021, 0.215, 0.417], ["Ge", "18f", 0.021, 0.215, 0.75], ["O", "18f", 0.001, 0.329, 0.75], ["O", "18f", 0.091, 0.221, 0.904], ["O", "18f", 0.091, 0.222, 0.597], ["O", "18f", 0.109, 0.223, 0.25]]}}, "values": {"volume_Å3_per_atom": 13.55, "density_g_per_cm3": 4.68, "formation_energy_eV_per_atom": -1.655, "band_gap_eV": 2.0, "least_direct_gap_eV": 2.0, "magnetic_order": "none"}, "measured": ["Measured at an unlisted temperature: a = 14.270 Å and c = 9.581 Å (Soviet Physics Crystallography 15, 387, 1970; COD 9014631). The relaxed volume is 1.1% larger. In the measured cell, the relaxed fractional coordinates put every atom within 0.15 Å of its measured place."], "notes_on_the_results": {"notes": ["Relaxed Zn₂GeO₄: space group R-3, 42 atoms in the primitive cell, 13.55 Å³ per atom, 4.68 g/cm³", "Neighbours: Zn1 and Zn2 have 4 O at 1.95 to 1.99 Å [ZnO₄ tetrahedron, angles 102 to 117°]. Ge has 4 O (2 at 1.77 and 2 at 1.78 Å) [GeO₄ tetrahedron, angles 105 to 112°]. O1, O2, O3 and O4 have 1 Ge at 1.77 to 1.78 Å and 2 Zn at 1.95 to 1.99 Å. The shortest Zn–Ge distance is 3.19 Å and Zn–Zn 3.19 Å.", "DFT ends in this structure both from the starting structure and from a learned potential's guess.", "Formation energy: −1.655 eV per atom, from hcp Zn (space group P6_3/mmc), Ge (space group Fd-3m) and O₂ molecules.", "Magnetism: no moments survive from a start with parallel spins.", "Band gap (rev-vdW-DF2): 2.00 eV, direct, at Γ."]}, "run_times": {"this_calculation": ["The learned potential PET-MAD, first guess at the structure, which DFT may not use (42 atoms): 16 s on 4 vCPUs (AMD EPYC).", "VASP, rev-vdW-DF2 single point, 3 runs (42 atoms): from 5.6 min to 18 min (both of those: 2×2×2 k-mesh, spin-polarised, light settings) on 32 vCPUs (AMD EPYC), summing to 32 min.", "The learned potential PET-OMat, finite-difference Hessian to precondition DFT's relaxation, 2 runs (42 atoms): 14 to 15 s each on 4 vCPUs (Intel Xeon).", "VASP, rev-vdW-DF2 relaxation, 2 runs (42 atoms, 2×2×2 k-mesh): 8.3 min (4 steps) and 22 min (7 steps) on 32 vCPUs.", "VASP, rev-vdW-DF2 single point with band energies (42 atoms, 3×3×3 k-mesh, bands at 50 k-points): 16 min on 32 vCPUs (AMD EPYC).", "Together these used 42 vCPU-hours."]}}